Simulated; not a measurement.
{"formula": "VWIr3", "space_group": "P-1", "property": "Mössbauer parameters", "of": {"nucleus": "193Ir"}, "method": {"name": "r²SCAN", "program": "dft", "known_error": "These runs use's own PAW data, which differ from the ground state's."}, "notes": ["Spin–orbit coupling is left out, which can move the gradients at and beside W and Ir. In our tests it moved some heavy elements' by next to nothing, and Bi's in Bi₂Se₃ by over half.", "Where the asymmetry is near 1, the signs and Vzz's axis say little."], "values": {"sites": {"Ir1": {"isomer_shift_mm_per_s": 0.81, "quadrupole_splitting_mm_per_s": 1.13, "Vzz_1e21_V_per_m2": 6.98, "asymmetry": 0.53, "Vzz_axis": "at 89° to its shortest bond (to W)"}, "Ir2": {"isomer_shift_mm_per_s": 0.91, "quadrupole_splitting_mm_per_s": 1.39, "Vzz_1e21_V_per_m2": 7.97, "asymmetry": 0.9, "Vzz_axis": "at 33° to its shortest bond (to V)"}, "Ir3": {"isomer_shift_mm_per_s": 0.79, "quadrupole_splitting_mm_per_s": 0.88, "Vzz_1e21_V_per_m2": 5.01, "asymmetry": 0.94, "Vzz_axis": "at 48° to its shortest bond (to V)"}}, "mean_isomer_shift_mm_per_s": 0.84}, "structure": {"cell": {"a": 4.698, "b": 5.419, "c": 6.144, "alpha": 102.25, "beta": 97.87, "gamma": 106.43}, "sites": [["V", "2i", 0.1177, 0.4445, 0.1954], ["W", "2i", 0.3119, 0.8634, 0.6134], ["Ir", "2i", 0.0978, 0.9398, 0.2024], ["Ir", "2i", 0.2842, 0.3541, 0.5908], ["Ir", "2i", 0.4875, 0.7432, 0.9966]], "relaxed_in": "r²SCAN", "starting_structure": "a calculated one from the Alexandria database"}, "ground_state": {"method": "r²SCAN", "program": "dft", "energy_above_hull_meV_per_atom": 93, "magnetic_order": "none"}, "notes_on_the_results": {"notes": ["The parameters are for atoms at rest. Velocities are for the γ ray of 73 keV. The splitting has the sign of eQVzz, for the ground level's tabulated quadrupole moment Q of +751 mb (Stone, IAEA, INDC(NDS)-0833, 2021). A site's number counts its element's sites in the structure's order.", "By Löwdin's projections in the DFT code, Ir1's d orbitals hold 7.90 electrons, and dxy + dx²−y² − (dxz + dyz)/2 − dz² is +0.01, with z along the axis of Vzz; Ir2's d orbitals hold 7.90 electrons, and dxy + dx²−y² − (dxz + dyz)/2 − dz² is −0.01, with z along the axis of Vzz; Ir3's d orbitals hold 7.89 electrons, and dxy + dx²−y² − (dxz + dyz)/2 − dz² is +0.05, with z along the axis of Vzz. These counts move charge from anions to cations, so they compare only between sites with like neighbours, and to about 0.03 electron. A positive imbalance makes Vzz more positive, but uneven p orbitals, which aren't counted, often outweigh it.", "The isomer shift is against Ir metal, from the density at the nucleus by a straight line that is fitted to the measured shifts of 7 sites. So few sites make the known error itself unsure, and five of them are complex ions, which we calculated in salts of our own choice."]}, "run_times": {"this_property": ["r²SCAN single point with electric field gradients (10 atoms, 3,024 k-points): 3.7 min on 16 vCPUs (Intel Xeon).", "r²SCAN single point with electric field gradients on a coarser k-mesh as a check (10 atoms, 1,386 k-points): 1.7 min on 16 vCPUs (Intel Xeon).", "r²SCAN single point (10 atoms, 616 k-points): 48 s on 16 vCPUs (Intel Xeon).", "Together these used 99 vCPU-minutes."]}}